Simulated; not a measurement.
{"material": "amorphous Zn₃₃In₂₉Ga₂₈Si₁₀ oxide", "family": "amorphous oxide semiconductors", "design": {"base": "Zn", "second": "In", "second_percent": 29, "third": "Ga", "third_percent": 28, "fourth": "Si", "fourth_percent": 10}, "nominal_atomic_percent": {"Ga": 11.74, "In": 12.16, "O": 58.07, "Si": 4.19, "Zn": 13.84}, "method": "One cell of this glass, which learned potentials quenched from the melt and DFT then relaxed. One cell's values scatter about the glass's. Springs kept the hot anions from pairing. So fast a quench leaves more disorder than a real glass has, and the composition may really crystallise or unmix. VASP then calculated the cells in r²SCAN+rVV10 at one k-point, without spin. A cell counts as relaxed if no force is over 0.15 eV/Å. A learned potential proposes how the ions follow a strain or a field, and directions in which it slides are pinned. That can leave one cell's modulus a fifth too high. The moduli are Voigt's averages, an upper bound. Neighbours are counted within 1.32 times the cation's usual distance to its three nearest anions, and their means are over the cations. The mean bond length averages each kind of bond's median. The formation energy is from the elements' crystals and molecules, whose runs had their own cutoff and k-meshes, with no correction. The electrons' responses are plain r²SCAN's. The spectrum is of independent electrons on a finer mesh, with the empty bands raised by HSE06's shift. Tauc's line is fitted where α is 30,000 to 200,000 per cm, and no gap is given where it ends well below the cells' lowest transitions. The index is at 633 nm, from ε∞ in a finite field, with that spectrum's dispersion.", "check_against_measurements": {"summary": "Against measurements on dense films and bulk glasses of oxides and oxynitrides, this method's mean error, and its root-mean-square error in a change, were: density 1% low and 5% (45 cases); Young's modulus 18% low and 21% (29 cases); index 1% high and 3% (34 cases); dielectric constant κ 3% low and 37% (76 cases); Tauc gap 13% low and 23% (31 cases, and 1 with no value). Over amorphous materials of all sorts, they were 1% high and 2% for 50 bond lengths, and 1% high and 13% for 53 coordination numbers. No formation energy or thermal conductivity was compared.", "properties": {"density": {"bar": "met", "least_change_taken_as_resolved": "12%"}, "Young's modulus": {"bar": "missed, with an error in a change of 21% (23% among films), against a bar of 11% and 64% for predicting no change", "least_change_taken_as_resolved": "26%"}, "refractive index": {"bar": "missed, with an error in a change of 4.1% among films, against a bar of 3.5% and 19% for predicting no change", "least_change_taken_as_resolved": "7%"}, "dielectric constant κ": {"bar": "missed, with an error in a change of 37% (45% among films), against a bar of 15% and 90% for predicting no change", "least_change_taken_as_resolved": "57%"}, "mean bond length": {"bar": "missed, with an error in a change of 2.7% among films, against a bar of 2% and 22% for predicting no change", "least_change_taken_as_resolved": "4%"}, "mean coordination number": {"bar": "missed, with an error in a change of 13% (15% among films), against a bar of 10% and 69% for predicting no change", "least_change_taken_as_resolved": "17%"}}}, "atoms_in_the_cell": {"Ga": 12, "In": 12, "O": 58, "Si": 4, "Zn": 14}, "density_g_per_cm3": 5.646, "youngs_modulus_gpa": 104.582, "mean_coordination": 4.667, "mean_bond_length_angstrom": 1.994, "formation_energy_ev_per_atom": -1.935, "bulk_modulus_gpa": 98.779, "shear_modulus_gpa": 39.508, "failures": [], "structure_from_the_learned_potential": {"cubic_cell_side_angstrom": 10.719, "positions_angstrom": {"Ga": [[6.607, 0.725, 0.009], [2.712, 4.673, 2.609], [8.632, 5.604, 0.42], [3.936, 4.239, 7.161], [3.868, 9.787, 10.341], [1.338, 0.386, 0.637], [9.529, 2.138, 5.072], [0.759, 2.287, 2.649], [8.318, 2.919, 9.069], [0.469, 9.603, 3.209], [7.2, 5.359, 3.203], [0.697, 5.942, 8.092]], "In": [[5.492, 1.243, 7.617], [6.562, 8.428, 10.6], [9.288, 10.456, 9.114], [0.518, 8.11, 10.61], [3.517, 5.804, 10.42], [0.572, 2.553, 7.428], [3.217, 7.661, 7.922], [4.163, 9.791, 5.048], [10.676, 6.181, 2.516], [0.496, 3.995, 10.693], [6.767, 3.771, 6.027], [6.264, 5.467, 8.944]], "O": [[5.401, 4.665, 0.095], [5.356, 10.145, 0.654], [0.136, 4.293, 8.635], [1.181, 9.02, 4.806], [3.047, 0.466, 6.243], [7.831, 5.025, 4.855], [5.929, 10.531, 6.181], [7.523, 8.786, 1.756], [10.287, 3.663, 5.89], [10.712, 10.133, 10.574], [0.469, 2.071, 0.797], [3.999, 10.502, 8.579], [4.53, 7.988, 9.82], [10.404, 6.106, 0.261], [2.376, 9.177, 0.49], [0.715, 8.085, 2.131], [5.213, 5.259, 6.103], [0.898, 4.361, 2.07], [4.252, 5.713, 8.428], [4.266, 7.982, 6.172], [4.18, 8.485, 3.419], [2.023, 2.97, 3.809], [7.335, 10.042, 9.606], [8.777, 3.74, 0.028], [2.698, 5.685, 4.192], [2.4, 3.487, 6.499], [5.108, 2.519, 5.831], [2.501, 4.021, 10.286], [7.291, 7.291, 7.802], [1.845, 1.292, 8.529], [5.686, 6.278, 2.986], [8.009, 0.709, 1.33], [9.053, 9.254, 6.936], [8.645, 5.869, 2.226], [6.882, 3.744, 2.242], [9.437, 10.003, 3.23], [6.989, 10.48, 3.647], [9.472, 8.25, 9.233], [7.57, 4.209, 7.966], [9.729, 2.397, 3.255], [7.297, 6.518, 10.38], [0.104, 6.026, 4.537], [1.734, 6.911, 9.358], [7.078, 7.94, 4.86], [3.11, 0.91, 0.292], [9.62, 1.727, 8.605], [1.721, 9.417, 7.716], [10.703, 1.01, 5.967], [5.545, 2.055, 0.859], [2.856, 6.255, 1.545], [7.768, 1.995, 5.504], [1.933, 6.32, 6.804], [4.313, 0.829, 3.789], [4.508, 2.931, 8.383], [1.335, 0.367, 2.546], [6.865, 1.778, 9.195], [9.828, 6.615, 7.259], [4.192, 3.665, 2.284]], "Si": [[8.844, 7.809, 7.801], [5.492, 3.615, 1.337], [8.046, 10.187, 2.452], [2.585, 0.081, 7.752]], "Zn": [[1.582, 7.175, 5.103], [2.881, 8.098, 2.081], [4.193, 0.988, 1.931], [6.181, 8.195, 3.152], [4.423, 6.412, 4.44], [9.434, 5.462, 5.718], [3.257, 2.387, 9.743], [6.098, 7.156, 6.26], [1.34, 4.407, 5.094], [3.266, 2.101, 5.02], [8.489, 2.601, 1.787], [0.247, 9.857, 6.273], [7.569, 9.637, 5.539], [6.137, 1.227, 4.59]]}}, "structure_relaxed_by_dft": {"cubic_cell_side_angstrom": 10.704, "positions_angstrom": {"Ga": [[6.606, 0.716, 10.702], [2.7, 4.642, 2.629], [8.625, 5.605, 0.415], [3.921, 4.249, 7.147], [3.864, 9.776, 10.343], [1.326, 0.409, 0.622], [9.504, 2.102, 5.073], [0.74, 2.311, 2.645], [8.33, 2.931, 9.036], [0.484, 9.62, 3.221], [7.187, 5.37, 3.195], [0.696, 5.931, 8.085]], "In": [[5.493, 1.225, 7.592], [6.556, 8.405, 10.585], [9.258, 10.448, 9.097], [0.514, 8.104, 10.594], [3.506, 5.815, 10.424], [0.581, 2.537, 7.419], [3.226, 7.642, 7.914], [4.096, 9.77, 5.041], [10.673, 6.177, 2.518], [0.498, 3.994, 10.67], [6.748, 3.755, 6.008], [6.246, 5.441, 8.924]], "O": [[5.384, 4.654, 0.092], [5.358, 10.117, 0.676], [0.134, 4.274, 8.619], [1.26, 9.03, 4.802], [3.039, 0.479, 6.255], [7.821, 4.997, 4.842], [5.894, 10.485, 6.161], [7.565, 8.77, 1.737], [10.257, 3.64, 5.893], [10.687, 10.127, 10.549], [0.44, 2.078, 0.784], [4.011, 10.482, 8.573], [4.519, 7.963, 9.821], [10.403, 6.104, 0.255], [2.361, 9.162, 0.493], [0.693, 8.095, 2.137], [5.217, 5.257, 6.099], [0.876, 4.344, 2.068], [4.234, 5.705, 8.423], [4.252, 7.954, 6.143], [4.172, 8.473, 3.411], [2.015, 2.985, 3.814], [7.303, 10.015, 9.566], [8.768, 3.74, 0.022], [2.704, 5.669, 4.206], [2.38, 3.479, 6.505], [5.093, 2.507, 5.803], [2.507, 4.02, 10.292], [7.272, 7.282, 7.793], [1.852, 1.294, 8.547], [5.671, 6.29, 2.951], [8.024, 0.708, 1.312], [9.05, 9.233, 6.914], [8.642, 5.876, 2.224], [6.874, 3.737, 2.24], [9.428, 10.03, 3.277], [6.957, 10.453, 3.61], [9.444, 8.239, 9.231], [7.575, 4.218, 7.932], [9.695, 2.394, 3.258], [7.277, 6.502, 10.355], [0.1, 6.027, 4.541], [1.737, 6.901, 9.352], [7.102, 7.914, 4.839], [3.113, 0.91, 0.29], [9.624, 1.719, 8.583], [1.727, 9.397, 7.725], [10.703, 0.987, 5.955], [5.539, 2.045, 0.843], [2.814, 6.241, 1.562], [7.738, 1.958, 5.514], [1.937, 6.312, 6.795], [4.275, 0.809, 3.788], [4.533, 2.931, 8.36], [1.342, 0.398, 2.539], [6.878, 1.773, 9.16], [9.81, 6.6, 7.257], [4.187, 3.641, 2.283]], "Si": [[8.827, 7.798, 7.791], [5.486, 3.604, 1.333], [8.057, 10.179, 2.444], [2.588, 0.083, 7.763]], "Zn": [[1.595, 7.167, 5.089], [2.863, 8.087, 2.088], [4.192, 0.975, 1.933], [6.19, 8.214, 3.141], [4.411, 6.457, 4.415], [9.414, 5.445, 5.722], [3.297, 2.402, 9.743], [6.1, 7.144, 6.237], [1.32, 4.415, 5.108], [3.254, 2.108, 5.014], [8.483, 2.604, 1.771], [0.262, 9.819, 6.276], [7.556, 9.628, 5.531], [6.109, 1.207, 4.569]]}}, "run_times": ["melt and quench on the learned potential PET-MAD-S 1.6 (with VASP's single points, to correct its pressure), 6 runs (100 to 103 atoms): 2,597 to 5,019 s each on 16 vCPUs (AMD EPYC, Intel Xeon).", "r²SCAN+rVV10 relaxation in VASP, 6 runs (100 to 103 atoms): 2,558 to 5,093 s each on 16 vCPUs (AMD EPYC, Intel Xeon).", "r²SCAN response to a field in VASP, 4 runs (100 to 103 atoms): 2,310 to 3,529 s each on 16 vCPUs (AMD EPYC, Intel Xeon).", "r²SCAN+rVV10 force constants in VASP, 4 runs (100 to 103 atoms): 2,068 to 4,650 s each on 16 vCPUs (AMD EPYC).", "r²SCAN+rVV10 elastic constants in VASP, 6 runs (100 to 103 atoms): 2,774 to 5,048 s each on 16 vCPUs (AMD EPYC, Intel Xeon).", "HSE06 levels in VASP, 4 runs (100 to 103 atoms): 311 to 419 s each on 16 vCPUs (AMD EPYC).", "r²SCAN optical spectrum in VASP, 4 runs (100 to 103 atoms): 1,568 to 3,596 s each on 16 vCPUs (AMD EPYC, Intel Xeon)."]}